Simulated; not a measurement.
{"formula": "In4Ga2Bi", "space_group": "Cmmm", "property": "orbital make-up of the electronic states", "method": {"name": "r²SCAN, with Löwdin's projections of the states", "program": "our DFT code", "known_error": "In our tests on 61 crystals, our DFT code and VASP agreed within 0.05 eV on a centre and 1 point on a share nine times in ten, but another choice of orbitals often changes a share by 10 to 60% of itself, and typically moves a centre by 0.1 eV, or by 0.3 for an early metal's d and 0.7 for a metal's p."}, "notes": ["Our DFT code projects the states on free atoms' orbitals, made orthogonal by Löwdin's method, and our own script averages over energy, so counts and shares are approximate.", "A shell's centre is the mean energy of the middle 80% of its filled states, over all its element's atoms, and its marks are the means around their 10% and 90% points. Its count includes its share of the bonds, so a formally empty shell has one too.", "Energies are from the Fermi level, and states are counted down to −17 eV. A shell may have gaps between its marks, so its centre is a mean and needn't be a level. Weight in a distant band can pull a mark far out, and the centre too.", "Densities of states are of both spins, and are converged to about 5%, except beside narrow peaks and in dips. Those at the Fermi level are averaged over about 0.1 eV, so beside a steep edge they take in its tail.", "The rest of the states lies in shells that aren't named, such as most elements' outer s, or in no orbital, as between the atoms.", "These states are calculated without spin–orbit coupling, which would split Bi 6p and In 5p."], "caution": "The crystal's structure or ground state is in some doubt; see the notes after the results.", "structure": {"cell": {"a": 4.112, "b": 20.715, "c": 4.196}, "sites": [["In", "4i", 0, 0.0754, 0], ["In", "4j", 0, 0.329, 0.5], ["Ga", "4i", 0, 0.2113, 0], ["Bi", "2c", 0.5, 0, 0.5]], "relaxed_in": "r²SCAN", "starting_structure": "a calculated one from the Alexandria database"}, "values": {"filled_shells": {"In 5s": {"electrons_per_atom": 1.3, "centre_eV": -4.38, "lower_mark_eV": -7.9, "upper_mark_eV": -0.9}, "In 5p": {"electrons_per_atom": 1.6, "centre_eV": null, "lower_mark_eV": null, "upper_mark_eV": -0.5}, "Ga 4s": {"electrons_per_atom": 1.2, "centre_eV": -5.92, "lower_mark_eV": -9.6, "upper_mark_eV": -1.4}, "Ga 4p": {"electrons_per_atom": 2.1, "centre_eV": -3.76, "lower_mark_eV": null, "upper_mark_eV": -0.6}, "Bi 6s": {"electrons_per_atom": 1.8, "centre_eV": -10.65, "lower_mark_eV": -11.9, "upper_mark_eV": -4.5}, "Bi 6p": {"electrons_per_atom": 3.1, "centre_eV": -2.69, "lower_mark_eV": -6.3, "upper_mark_eV": -0.5}}, "states_at_the_fermi_level_per_eV_per_atom": 0.43, "mean_states_per_eV_per_atom_in_ranges_from_the_fermi_level": {"−1.5 to 0 eV": 0.46, "−0.3 to 0 eV": 0.46, "0 to 0.3 eV": 0.41, "0 to 1.5 eV": 0.42}, "shares_at_the_fermi_level_percent": {"In 5p": 34, "Ga 4p": 20, "In 5s": 18, "Bi 6p": 18, "Ga 4s": 5, "Bi 6s": 1, "the rest": 2}, "states_at_the_fermi_level_per_eV_per_atom_of_its_element": {"In 5s": 0.14, "In 5p": 0.25, "Ga 4s": 0.077, "Ga 4p": 0.3, "Bi 6s": 0.04, "Bi 6p": 0.54}}, "ground_state": {"method": "r²SCAN", "program": "our DFT code", "energy_above_hull_meV_per_atom": 87, "magnetic_order": "none"}, "notes_on_the_results": {"notes": ["Part of In 5p lies far down, among the s bands, which pull its lower mark down to −9.6 eV, and can pull its centre too, which comes out at −3.66 eV, so neither is given as a value.", "Part of Ga 4p lies far down, among the s bands, which pull its lower mark down to −7.9 eV, so that isn't given as a value.", "Within 1.5 eV of the Fermi level the density of states, per eV and atom and averaged over about 0.1 eV, is highest (0.54) at −0.55 eV. Within 1.5 eV of the Fermi level it is lowest (0.40) at +0.70 eV.", "The remaining notes are on the crystal's structure and ground state.", "The crystal's relaxation moved far from the starting structure."]}, "run_times": {"this_property": ["Our DFT code, r²SCAN single point with density of states (7 atoms, 9×9×9 k-mesh, 16×16×16 k-mesh for the density of states): 36 s on 16 vCPUs (AMD EPYC)."]}}